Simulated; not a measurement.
{"material": "amorphous SiO₂/largely crystalline HfO₂ with an oxide layer of 75% Rb and 25% Ta", "family": "dipole layers between amorphous silica and largely crystalline hafnia", "design": {"dopant": "Ta", "codopant": "Rb", "share": 75}, "added_cations_1e14_per_cm2": {"Rb": 5.44, "Ta": 1.81}, "method": "Learned potentials made this structure. NEP89 quenched the two films, and PET-MAD relaxed them, and then, with every mass set to 25 u, melted the middle of the stack at 5000 K, held it at 3200 K for 4.5 ps, cooled it to 1400 K in 9 ps and then to 100 K, and relaxed it. r²SCAN at 500 eV (PAW, Γ point, dipole correction) then relaxed it for up to 12 steps, towards 0.12 eV/Å. Atoms tagged 0 stayed where the potentials put them, and those tagged 2 moved as one body. The undoped stacks' and crystalline oxides' values were calculated beforehand in the DFT code, with the same PAW files. A threshold shift is the vacuum step of a blank, which is the same stack with a layer of HfO₂, less this stack's.", "check_against_measurements": "This method missed its check: for six elements, differences between mean shifts were 0.32 V off, where 0.25 was allowed and predicting no change gives 0.44. That supports a large change's direction, and not its size. The other quantities are unchecked. No measured shift was compared for Rb.", "limits": "There is no silicon channel, gate metal or fixed charge, and the layer was put at the interface by hand. The potentials have no explicit long-range electrostatics. PET-MAD's energies favour large dipoles more than r²SCAN's do, so it probably exaggerates differences between layers. The slab's free faces can set its gap. The melt's height is fixed by an assumed volume for each oxide, which the added thickness mostly repeats.", "note": "This is one small glass. Its step scatters from glass to glass by 0.6 to 1.2 V, depending on the layer, so only the mean of many is a prediction. A state's shares are as the DFT code divides it among the atoms, and another division would give other shares.", "zero_of_the_shifts": "The blank only adds HfO₂ to HfO₂, which should shift nothing, yet its vacuum step lies 0.26 ± 0.05 V from that of the stack with no layer, for an unknown cause. So the zero of these shifts is unsure by about that much, and those from the blank were mostly more negative than the measured ones.", "threshold_shift_of_all_cells_V": {"mean": -1.514, "standard_error": 0.102, "cells": 122, "mean_from_the_stack_with_no_layer": -1.242}, "r2SCAN": {"vacuum_step_hafnia_less_silica_eV": -1.696, "slab_gap_eV": 3.645, "highest_filled_state_shares": {"O": 0.92, "Si": 0.06, "Hf": 0.0, "Ta": 0.0, "Rb": 0.02}, "lowest_empty_state_shares": {"O": 0.47, "Si": 0.0, "Hf": 0.26, "Ta": 0.15, "Rb": 0.12}, "threshold_shift_V": 0.171, "largest_force_left_eV_per_angstrom": 0.051, "dopants": {"Rb": {"effective_coordination_number": 5.67, "oxygen_bond_angstrom": 2.931, "share_of_its_oxygens_on_Si": 0.62, "share_of_its_oxygens_on_Hf": 0.33}, "Ta": {"effective_coordination_number": 4.6, "oxygen_bond_angstrom": 1.909, "share_of_its_oxygens_on_Si": 0.5, "share_of_its_oxygens_on_Hf": 0.4}}, "Si_O_Si_bridges": 45, "oxygens_on_one_Si": 7, "O_O_bonds": 0}, "structure_from_the_learned_potentials": {"cell_angstrom": [10.5, 10.5, 29.0], "elements": "O Si Si O O O Si O O O O Si O Si Si O Si Si O O O Si Si O O O O O O O O O Si O O O Si Si O O O Si O O O O Si O Si O Si O O O O Si O O Si Si O O Si Si O O Si O Si O O O Hf O O Hf O O Hf O O O Hf Hf Hf O O Hf O O Hf O O Hf O O O Hf O O O O O O Hf Hf O O O O O O O O O O O Hf Hf O O O O O O Hf Hf O O Hf O O Hf Hf Hf O O O O Hf O Hf Hf Hf Ta Rb O Rb Ta Rb Rb O O O O Rb O Rb O O", "tags": "1101111001111010111110111011011110010100000000110000011001111100100100001221221122211221221112221111111221112112122212211121221222112222211112211111111111111111", "positions_angstrom": [[1.76, 2.621, 9.202], [1.85, 8.235, 9.193], [0.545, 3.571, 8.623], [0.03, 2.934, 12.207], [10.384, 4.436, 9.809], [7.936, 2.429, 11.657], [4.306, 4.245, 12.277], [4.433, 6.752, 5.036], [5.133, 9.379, 5.532], [7.983, 9.442, 10.062], [4.867, 5.5, 9.257], [9.626, 5.624, 10.642], [9.455, 0.752, 12.9], [8.955, 9.348, 6.672], [6.711, 9.337, 11.113], [5.259, 4.156, 5.092], [0.63, 8.05, 11.815], [8.93, 9.782, 13.232], [3.779, 9.688, 12.369], [4.518, 1.97, 9.348], [8.401, 5.021, 11.605], [8.358, 6.497, 7.926], [2.623, 10.102, 11.297], [5.954, 3.958, 12.098], [3.486, 3.69, 10.976], [4.256, 7.725, 7.473], [8.876, 6.493, 9.461], [10.488, 6.433, 11.708], [6.817, 6.023, 7.85], [3.884, 3.53, 13.623], [9.766, 8.503, 12.746], [7.387, 9.684, 12.615], [5.736, 0.904, 9.124], [9.848, 2.943, 7.648], [9.446, 10.3, 7.886], [2.128, 7.549, 12.427], [4.066, 5.213, 5.47], [3.107, 2.402, 10.099], [5.896, 3.523, 7.502], [5.955, 1.586, 5.577], [10.474, 4.151, 5.359], [6.244, 3.152, 5.956], [1.408, 8.662, 7.709], [2.59, 8.597, 5.469], [10.284, 9.016, 5.747], [8.441, 7.936, 7.246], [7.318, 3.869, 11.25], [9.65, 1.078, 10.239], [6.064, 0.06, 6.19], [7.864, 3.404, 5.77], [1.165, 8.214, 6.176], [2.559, 4.74, 5.022], [1.379, 4.453, 7.525], [7.342, 1.241, 8.96], [2.78, 1.205, 11.137], [1.242, 4.994, 5.974], [0.971, 6.608, 6.005], [2.582, 6.763, 9.13], [9.518, 1.871, 11.687], [8.639, 0.262, 9.263], [5.71, 0.002, 10.505], [7.032, 4.022, 9.679], [9.262, 3.897, 6.434], [3.867, 6.323, 8.263], [2.873, 9.325, 9.87], [5.434, 0.229, 7.69], [4.122, 8.143, 5.875], [0.57, 8.162, 10.138], [6.134, 4.733, 8.563], [9.126, 5.378, 7.076], [7.634, 10.082, 6.033], [3.843, 5.244, 7.069], [3.807, 2.228, 18.75], [5.559, 7.589, 22.161], [5.558, 10.313, 21.968], [0.376, 2.244, 18.567], [9.058, 7.589, 22.16], [7.31, 5.103, 23.922], [0.366, 7.503, 18.662], [7.316, 3.648, 19.992], [9.061, 10.312, 21.968], [0.308, 2.662, 23.972], [9.058, 3.81, 23.549], [9.02, 4.859, 19.747], [7.262, 2.177, 18.546], [3.808, 5.104, 23.923], [9.057, 2.338, 22.16], [3.745, 7.51, 18.81], [3.808, 7.912, 23.974], [7.308, 2.661, 23.978], [9.099, 10.041, 19.905], [0.376, 0.982, 20.274], [0.343, 6.22, 20.28], [9.06, 9.059, 23.551], [0.309, 7.911, 23.974], [0.309, 10.354, 23.925], [0.279, 8.892, 20.124], [2.042, 4.816, 19.813], [5.518, 3.372, 18.208], [3.815, 0.957, 20.335], [7.26, 6.142, 20.228], [7.448, 8.947, 19.603], [2.099, 8.686, 18.311], [0.308, 5.104, 23.923], [2.059, 3.809, 23.549], [7.093, 7.347, 18.238], [3.766, 6.199, 20.334], [5.459, 0.897, 18.349], [7.308, 10.352, 23.925], [3.804, 3.688, 20.128], [3.798, 8.946, 20.224], [9.06, 5.063, 21.965], [2.137, 0.971, 18.374], [2.059, 10.312, 21.968], [5.559, 5.063, 21.966], [5.559, 2.338, 22.162], [7.266, 0.934, 20.268], [5.559, 3.81, 23.549], [7.308, 6.474, 22.449], [5.368, 6.125, 18.293], [9.095, 0.966, 18.52], [0.304, 3.71, 19.993], [2.059, 2.338, 22.16], [8.874, 9.784, 14.878], [3.809, 2.662, 23.975], [3.808, 1.223, 22.451], [5.593, 4.793, 19.828], [7.309, 7.911, 23.976], [2.058, 5.063, 21.966], [2.059, 9.059, 23.55], [2.122, 3.435, 18.195], [5.345, 8.647, 18.271], [0.308, 6.473, 22.448], [5.56, 9.06, 23.551], [0.307, 1.223, 22.45], [2.058, 7.59, 22.158], [3.808, 10.353, 23.926], [2.039, 6.215, 18.302], [0.036, 1.371, 16.426], [2.071, 10.1, 19.852], [9.636, 9.131, 17.765], [7.308, 1.224, 22.451], [3.808, 6.474, 22.448], [5.584, 10.033, 19.814], [9.177, 0.137, 16.583], [5.649, 9.673, 15.776], [4.249, 5.845, 12.24], [3.949, 5.21, 15.788], [4.044, 7.711, 12.549], [1.804, 1.622, 13.781], [9.433, 3.545, 14.755], [1.186, 9.753, 11.916], [7.239, 7.57, 16.409], [9.057, 3.435, 18.158], [9.112, 6.394, 18.348], [7.438, 6.815, 13.729], [5.792, 8.057, 11.464], [5.529, 1.353, 13.049], [7.622, 1.195, 16.566], [4.522, 7.697, 14.264]]}, "structure_after_r2SCAN": {"cell_angstrom": [10.5, 10.5, 29.0], "elements": "O Si Si O O O Si O O O O Si O Si Si O Si Si O O O Si Si O O O O O O O O O Si O O O Si Si O O O Si O O O O Si O Si O Si O O O O Si O O Si Si O O Si Si O O Si O Si O O O Hf O O Hf O O Hf O O O Hf Hf Hf O O Hf O O Hf O O Hf O O O Hf O O O O O O Hf Hf O O O O O O O O O O O Hf Hf O O O O O O Hf Hf O O Hf O O Hf Hf Hf O O O O Hf O Hf Hf Hf Ta Rb O Rb Ta Rb Rb O O O O Rb O Rb O O", "tags": "1101111001111010111110111011011110010100000000110000011001111100100100001221221122211221221112221111111221112112122212211121221222112222211112211111111111111111", "positions_angstrom": [[1.734, 2.588, 9.185], [1.845, 8.216, 9.179], [0.545, 3.571, 8.623], [0.054, 2.818, 12.17], [10.376, 4.412, 9.815], [7.942, 2.413, 11.646], [4.29, 4.176, 12.233], [4.433, 6.752, 5.036], [5.133, 9.379, 5.532], [7.885, 9.381, 9.932], [4.868, 5.501, 9.259], [9.616, 5.602, 10.627], [9.36, 0.691, 12.892], [8.955, 9.348, 6.672], [6.623, 9.282, 10.987], [5.259, 4.156, 5.092], [0.6, 8.029, 11.757], [8.831, 9.701, 13.107], [3.755, 9.66, 12.381], [4.493, 1.976, 9.317], [8.402, 4.992, 11.606], [8.358, 6.497, 7.926], [2.614, 10.079, 11.295], [5.947, 3.927, 12.063], [3.459, 3.669, 10.933], [4.256, 7.725, 7.473], [8.864, 6.482, 9.466], [10.504, 6.4, 11.673], [6.817, 6.023, 7.85], [3.88, 3.419, 13.563], [9.712, 8.463, 12.624], [7.314, 9.606, 12.47], [5.715, 0.919, 9.108], [9.848, 2.943, 7.648], [9.446, 10.3, 7.886], [2.086, 7.519, 12.384], [4.066, 5.213, 5.47], [3.08, 2.372, 10.074], [5.896, 3.523, 7.502], [5.955, 1.586, 5.577], [10.474, 4.151, 5.359], [6.244, 3.152, 5.956], [1.408, 8.662, 7.709], [2.59, 8.597, 5.469], [10.284, 9.016, 5.747], [8.441, 7.936, 7.246], [7.319, 3.845, 11.227], [9.609, 0.969, 10.252], [6.064, 0.06, 6.19], [7.864, 3.404, 5.77], [1.165, 8.214, 6.176], [2.559, 4.74, 5.022], [1.379, 4.453, 7.525], [7.325, 1.252, 8.97], [2.767, 1.173, 11.113], [1.242, 4.994, 5.974], [0.971, 6.608, 6.005], [2.572, 6.744, 9.125], [9.499, 1.794, 11.668], [8.592, 0.226, 9.232], [5.649, -0.002, 10.47], [7.044, 4.011, 9.663], [9.262, 3.897, 6.434], [3.867, 6.323, 8.263], [2.877, 9.276, 9.887], [5.434, 0.229, 7.69], [4.122, 8.143, 5.875], [0.543, 8.156, 10.094], [6.134, 4.733, 8.563], [9.126, 5.378, 7.076], [7.634, 10.082, 6.033], [3.843, 5.244, 7.069], [3.495, 2.044, 18.481], [5.24, 7.368, 21.883], [5.239, 10.091, 21.689], [0.068, 2.068, 18.306], [8.74, 7.367, 21.881], [6.992, 4.881, 23.644], [0.054, 7.319, 18.412], [7.003, 3.458, 19.716], [8.742, 10.09, 21.69], [-0.011, 2.44, 23.694], [8.74, 3.588, 23.271], [8.708, 4.671, 19.47], [6.939, 2.001, 18.277], [3.489, 4.882, 23.644], [8.738, 2.117, 21.881], [3.425, 7.328, 18.552], [3.489, 7.69, 23.696], [6.99, 2.44, 23.699], [8.798, 9.844, 19.631], [0.066, 0.771, 19.992], [0.035, 6.013, 20.008], [8.741, 8.837, 23.273], [-0.01, 7.689, 23.696], [-0.009, 10.132, 23.646], [-0.027, 8.682, 19.891], [1.726, 4.623, 19.534], [5.199, 3.198, 17.939], [3.504, 0.751, 20.052], [6.936, 5.942, 19.96], [7.13, 8.766, 19.355], [1.784, 8.506, 18.046], [-0.011, 4.882, 23.644], [1.741, 3.587, 23.271], [6.77, 7.184, 18.002], [3.45, 5.991, 20.054], [5.148, 0.717, 18.074], [6.99, 10.13, 23.646], [3.486, 3.484, 19.861], [3.474, 8.743, 19.968], [8.742, 4.841, 21.687], [1.835, 0.782, 18.097], [1.741, 10.09, 21.689], [5.241, 4.842, 21.688], [5.241, 2.116, 21.884], [6.934, 0.74, 19.998], [5.241, 3.588, 23.271], [6.99, 6.252, 22.17], [5.058, 5.945, 18.021], [8.763, 0.82, 18.289], [-0.011, 3.514, 19.734], [1.741, 2.116, 21.881], [8.678, 9.577, 14.726], [3.49, 2.44, 23.697], [3.49, 1.001, 22.172], [5.272, 4.602, 19.547], [6.991, 7.689, 23.698], [1.739, 4.841, 21.688], [1.74, 8.837, 23.272], [1.803, 3.254, 17.93], [5.02, 8.471, 18.021], [-0.011, 6.252, 22.17], [5.241, 8.838, 23.273], [-0.011, 1.001, 22.171], [1.74, 7.368, 21.88], [3.49, 10.131, 23.647], [1.717, 6.031, 18.03], [-0.248, 1.245, 16.214], [1.753, 9.904, 19.572], [9.362, 9.007, 17.571], [6.989, 1.002, 22.172], [3.49, 6.252, 22.17], [5.264, 9.852, 19.546], [8.895, 0.011, 16.377], [5.315, 9.63, 15.614], [4.206, 5.775, 12.23], [3.711, 5.228, 15.524], [3.994, 7.659, 12.454], [1.741, 1.526, 13.799], [9.266, 3.531, 14.56], [1.167, 9.729, 11.897], [6.988, 7.498, 16.2], [8.753, 3.284, 17.886], [8.793, 6.244, 18.113], [7.306, 6.778, 13.611], [5.704, 7.998, 11.316], [5.613, 1.32, 13.068], [7.332, 1.061, 16.302], [4.462, 7.619, 14.164]]}, "run_times": ["melt and quench of 2 cells with the learned potential PET-MAD, 64 runs (160 atoms): 2,483 to 6,581 s each on 4 vCPUs (AMD EPYC, Intel Xeon).", "r²SCAN relaxation, 122 runs (160 atoms): 119 to 1,539 s each on 16 vCPUs (AMD EPYC, Intel Xeon).", "HSE06 single point, 3 runs (160 atoms): 380 to 467 s each on 16 vCPUs (AMD EPYC)."]}